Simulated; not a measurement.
{"formula": "C15H17N3O4", "space_group": "P-1", "property": "relaxed structure and formation energy", "method": {"name": "r²SCAN+rVV10", "program": "dft", "known_error": "On molecular and organic crystals with hydrogen in our tests, none with a Hubbard U, it put 14 formation energies 0.1 eV per atom below their measured enthalpies, and made volumes 5% too small, on average. Its competing phases and elements may have used any of our builds. Put on one zero, their energies agreed within 0.13 meV per atom in nine of ten, but about one magnetic run in fifty ended in another state."}, "notes": ["The hull is built from a list of measured and predicted phases of these elements, in the same method. Most of those were relaxed by a learned potential and then loosely by DFT, which in a few left the potential's cell as it was.", "The formation energy leaves out zero-point energy, which matters with so much hydrogen, and in our tests those of compounds rich in N–H bonds lay 0.06 to 0.19 eV per atom below their measured enthalpies.", "The cohesive energy is relative to free atoms, and not to free molecules.", "An organic compound can lie far above the hull and still keep, since its bonds change only over high barriers.", "The groups are judged by their atoms' distances, and leave out bonds to metals.", "A label such as C1 counts that element's sites, in the structure's order.", "The formation energy is relative to graphite, H₂ molecules, O₂ molecules and N₂ molecules.", "Our list of phases has no other structure of this formula, so none was compared.", "In a crystal of molecules, the gap in r²SCAN+rVV10 was typically 35 to 45% narrower than by G₀W₀ in our tests."], "structure": {"cell": {"a": 4.835, "b": 10.979, "c": 13.434, "alpha": 94.09, "beta": 89.06, "gamma": 97.84}, "sites": [["C", "2i", 0.0207, 0.3497, 0.3978], ["C", "2i", 0.027, 0.1304, 0.3962], ["C", "2i", 0.0415, 0.3864, 0.1383], ["C", "2i", 0.0724, 0.769, 0.6416], ["C", "2i", 0.1022, 0.7503, 0.2999], ["C", "2i", 0.1956, 0.7482, 0.9884], ["C", "2i", 0.2141, 0.3674, 0.4745], ["C", "2i", 0.2231, 0.1486, 0.4717], ["C", "2i", 0.2261, 0.8631, 0.0418], ["C", "2i", 0.3256, 0.79, 0.3722], ["C", "2i", 0.3225, 0.2678, 0.5118], ["C", "2i", 0.3184, 0.0785, 0.1617], ["C", "2i", 0.4271, 0.8798, 0.1156], ["C", "2i", 0.4638, 0.7075, 0.412], ["C", "2i", 0.472, 0.3165, 0.919], ["H", "2i", 0.0442, 0.9622, 0.6351], ["H", "2i", 0.0537, 0.5712, 0.6316], ["H", "2i", 0.0959, 0.4593, 0.0876], ["H", "2i", 0.1432, 0.5965, 0.818], ["H", "2i", 0.0964, 0.9312, 0.0256], ["H", "2i", 0.1779, 0.184, 0.7777], ["H", "2i", 0.0996, 0.0447, 0.1763], ["H", "2i", 0.2216, 0.7839, 0.7021], ["H", "2i", 0.2143, 0.3818, 0.1879], ["H", "2i", 0.1938, 0.3894, 0.8373], ["H", "2i", 0.2835, 0.4597, 0.5065], ["H", "2i", 0.3004, 0.0697, 0.5001], ["H", "2i", 0.3518, 0.4893, 0.935], ["H", "2i", 0.344, 0.1113, 0.087], ["H", "2i", 0.3668, 0.8881, 0.3922], ["H", "2i", 0.39, 0.1528, 0.2168], ["H", "2i", 0.4066, 0.6114, 0.3858], ["O", "2i", 0.0057, 0.7318, 0.9159], ["O", "2i", 0.022, 0.1569, 0.7267], ["O", "2i", 0.0353, 0.6426, 0.2679], ["O", "2i", 0.5108, 0.0163, 0.8263], ["N", "2i", 0.3269, 0.4054, 0.8965], ["N", "2i", 0.3427, 0.6586, 0.0054], ["N", "2i", 0.4213, 0.2083, 0.8643]], "relaxed_in": "r²SCAN+rVV10", "before_relaxation": {"source": "a measured one from the Crystallography Open Database", "space_group": "P-1", "cell": {"a": 4.997, "b": 11.113, "c": 14.038, "alpha": 93.87, "beta": 92.25, "gamma": 97.29}, "sites": [["C", "2i", 0.0216, 0.3442, 0.4009], ["C", "2i", 0.0392, 0.1326, 0.399], ["C", "2i", 0.0433, 0.378, 0.1338], ["C", "2i", 0.0646, 0.7706, 0.6372], ["C", "2i", 0.1074, 0.7483, 0.2992], ["C", "2i", 0.2014, 0.7506, 0.9919], ["C", "2i", 0.2128, 0.3638, 0.4755], ["C", "2i", 0.2325, 0.1518, 0.473], ["C", "2i", 0.2357, 0.8621, 0.0435], ["C", "2i", 0.3222, 0.785, 0.3734], ["C", "2i", 0.3249, 0.2679, 0.5128], ["C", "2i", 0.3393, 0.0737, 0.1642], ["C", "2i", 0.4351, 0.8768, 0.1155], ["C", "2i", 0.466, 0.7079, 0.4107], ["C", "2i", 0.4707, 0.3159, 0.919], ["H", "2i", 0.021, 0.9461, 0.6264], ["H", "2i", 0.049, 0.5901, 0.6236], ["H", "2i", 0.0825, 0.4415, 0.0913], ["H", "2i", 0.1123, 0.6078, 0.8312], ["H", "2i", 0.1313, 0.9232, 0.0305], ["H", "2i", 0.1384, 0.1854, 0.7659], ["H", "2i", 0.1542, 0.0435, 0.1733], ["H", "2i", 0.1935, 0.7833, 0.6877], ["H", "2i", 0.1954, 0.3774, 0.1777], ["H", "2i", 0.206, 0.3926, 0.8517], ["H", "2i", 0.2678, 0.4427, 0.5015], ["H", "2i", 0.3024, 0.0855, 0.4968], ["H", "2i", 0.3543, 0.4736, 0.9307], ["H", "2i", 0.3549, 0.103, 0.1016], ["H", "2i", 0.3579, 0.8667, 0.3949], ["H", "2i", 0.3994, 0.139, 0.2115], ["H", "2i", 0.4302, 0.6278, 0.3851], ["O", "2i", 0.0098, 0.7369, 0.9205], ["O", "2i", 0.0176, 0.1605, 0.7255], ["O", "2i", 0.0487, 0.645, 0.2649], ["O", "2i", 0.4977, 0.022, 0.8266], ["N", "2i", 0.3266, 0.4045, 0.898], ["N", "2i", 0.3421, 0.6603, 0.0076], ["N", "2i", 0.4157, 0.2107, 0.8647]]}}, "values": {"formation_energy_eV_per_atom": -0.253, "energy_above_hull_meV_per_atom": 193, "cohesive_energy_eV_per_atom": 4.9, "band_gap_eV": 2.7, "gap_is_direct": false, "least_direct_gap_eV": 2.79, "density_g_per_cm3": 1.43, "volume_Å3_per_atom": 9.03, "magnetic_order": "none", "covalent_groups_of_non_metals_per_formula_unit": {"C9H8O2": 1, "C6H9N3O2": 1}, "dimensions_of_bonding": 0, "is_polar": false, "nearest_neighbours_Å": {"H–N": 1.02, "H–O": 1.03, "C–H": 1.08, "C–O": 1.23, "C–N": 1.32, "C–C": 1.34}, "neighbours": {"C1, C2, C4, C7, C8, C9, C10 and C14": "1 H at 1.08 to 1.09 Å and 2 C at 1.34 to 1.47 Å (C–C–C 115 to 127°)", "C3 and C12": "3 H at 1.09 Å and 1 O at 1.43 Å", "C5": "2 O at 1.23 and 1.32 Å (124° apart) and 1 C at 1.47 Å", "C6 and C13": "1 N at 1.32 to 1.34 Å, 1 O at 1.34 Å and 1 C at 1.39 to 1.40 Å", "C11": "3 C (2 at 1.40 and 1 at 1.45 Å)", "C15": "3 N (1 at 1.33 and 2 at 1.35 Å)", "H1, H2, H3, H4, H5, H7, H8, H9, H11, H12, H14, H15, H16 and H17": "1 C at 1.08 to 1.09 Å", "H6": "1 O at 1.03 Å, facing 1 N at 1.65 Å (O–H···N 172°)", "H10": "1 N at 1.02 Å, facing 1 O at 1.79 Å (N–H···O 178°)", "H13": "1 N at 1.02 Å, facing 1 N at 2.03 Å (N–H···N 171°)", "O1 and O4": "2 C at 1.34 to 1.43 Å (116 to 118° apart)", "O2": "1 H at 1.03 Å and 1 C at 1.32 Å", "O3": "1 C at 1.23 Å", "N1": "2 H at 1.02 Å (120° apart) and 1 C at 1.33 Å", "N2 and N3": "2 C at 1.32 to 1.35 Å (116 to 117° apart)"}, "lowest_mixture_of_other_formulas": [{"formula": "NH3·H2O", "space_group": "Pbca", "share_of_atoms": 0.538, "formation_energy_eV_per_atom": -0.675}, {"formula": "C", "share_of_atoms": 0.385}, {"formula": "H2O", "space_group": "R-3", "share_of_atoms": 0.077, "formation_energy_eV_per_atom": -1.067, "structure_is_from": "the Materials Project"}], "energy_above_that_mixture_meV_per_atom": 193}, "measured": ["Measured at an unlisted temperature: a = 4.997 Å, b = 11.113 Å, c = 14.038 Å, α = 93.87°, β = 92.25° and γ = 97.29° (Ebenezer and Muthiah, Crystal Growth & Design, 2012; COD 4506396). The relaxed volume is 8.6% smaller. In the measured cell, the relaxed fractional coordinates put every atom but H within 0.13 Å of its measured place, and every H within 0.28 Å. A measured place of H is often rough, above all where it was found with X-rays, which hardly see H and put it too near the atom that it is bonded to."], "notes_on_the_results": {"notes": ["DFT reaches this structure both by itself and after a learned potential has taken the relaxation's first steps. No distortion of lower symmetry was looked for, except any that an order of spins or orbitals brings, so the crystal may be unstable against one.", "Its volume ends 9% smaller than in the measured structure from which it began. The calculation leaves out thermal and zero-point expansion.", "The strongest bonds, judged by their lengths, form separate C₆H₉O₂N₃ and C₉H₈O₂ groups, and the shortest contact between those is H–N at 1.65 Å. Between atoms other than H it is O–N at 2.67 Å.", "No moments survive from a start with parallel spins.", "The band gap is indirect, from the zone-boundary point k = (0.5, −0.5, 0.5) to the zone-boundary point k = (0, 0.5, 0). The least direct gap lies at the zone-boundary point k = (0.5, 0, 0.5). Here k is in the reciprocal axes of the conventional cell."]}, "run_times": {"relaxation_and_ground_state": ["The learned potential PET-MAD, first guess at the structure, which DFT may not use (78 atoms): 53 s on 4 vCPUs (Intel Xeon).", "r²SCAN+rVV10 single point, 2 runs (78 atoms, 16 k-points, spin-polarised): 24 to 32 s each on 16 vCPUs (AMD EPYC).", "r²SCAN+rVV10 relaxation, 5 runs (78 atoms): from 12 s (16 k-points, 2 steps) to 49 s (16 k-points, 16 steps) on 16 vCPUs, summing to 2.4 min.", "r²SCAN+rVV10 single point with band energies, 3 runs (78 atoms, 16 k-points): from 14 s (bands at 15 k-points) to 29 s (bands at 68 k-points) on 16 vCPUs (AMD EPYC), summing to 66 s.", "Together these used 75 vCPU-minutes."]}}